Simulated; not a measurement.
{"material": "amorphous SiO₂/largely crystalline HfO₂ with an oxide layer of 50% Ba and 50% Ga", "family": "dipole layers between amorphous silica and largely crystalline hafnia", "design": {"dopant": "Ga", "codopant": "Ba", "share": 50}, "added_cations_1e14_per_cm2": {"Ba": 3.63, "Ga": 3.63}, "method": "Learned potentials made this structure. NEP89 quenched the two films, and PET-MAD relaxed them, and then, with every mass set to 25 u, melted the middle of the stack at 5000 K, held it at 3200 K for 4.5 ps, cooled it to 1400 K in 9 ps and then to 100 K, and relaxed it. r²SCAN at 500 eV (PAW, Γ point, dipole correction) then relaxed it for up to 12 steps, towards 0.12 eV/Å. Atoms tagged 0 stayed where the potentials put them, and those tagged 2 moved as one body. The undoped stacks' and crystalline oxides' values were calculated beforehand in the DFT code, with the same PAW files. A threshold shift is the vacuum step of a blank, which is the same stack with a layer of HfO₂, less this stack's.", "check_against_measurements": "This method missed its check: for six elements, differences between mean shifts were 0.32 V off, where 0.25 was allowed and predicting no change gives 0.44. That supports a large change's direction, and not its size. The other quantities are unchecked. No measured shift was compared for Ba. No measured shift was compared for Ga.", "limits": "There is no silicon channel, gate metal or fixed charge, and the layer was put at the interface by hand. The potentials have no explicit long-range electrostatics. PET-MAD's energies favour large dipoles more than r²SCAN's do, so it probably exaggerates differences between layers. The slab's free faces can set its gap. The melt's height is fixed by an assumed volume for each oxide, which the added thickness mostly repeats.", "note": "This is one small glass. Its step scatters from glass to glass by 0.6 to 1.2 V, depending on the layer, so only the mean of many is a prediction. A state's shares are as the DFT code divides it among the atoms, and another division would give other shares.", "zero_of_the_shifts": "The blank only adds HfO₂ to HfO₂, which should shift nothing, yet its vacuum step lies 0.26 ± 0.05 V from that of the stack with no layer, for an unknown cause. So the zero of these shifts is unsure by about that much, and those from the blank were mostly more negative than the measured ones.", "threshold_shift_of_all_cells_V": {"mean": -0.695, "standard_error": 0.082, "cells": 128, "mean_from_the_stack_with_no_layer": -0.43}, "r2SCAN": {"vacuum_step_hafnia_less_silica_eV": -1.054, "slab_gap_eV": 3.916, "highest_filled_state_shares": {"O": 0.92, "Si": 0.0, "Hf": 0.05, "Ba": 0.02, "Ga": 0.01}, "lowest_empty_state_shares": {"O": 0.4, "Si": 0.0, "Hf": 0.6, "Ba": 0.0, "Ga": 0.0}, "threshold_shift_V": -0.564, "largest_force_left_eV_per_angstrom": 0.108, "dopants": {"Ba": {"effective_coordination_number": 6.62, "oxygen_bond_angstrom": 2.759, "share_of_its_oxygens_on_Si": 0.67, "share_of_its_oxygens_on_Hf": 0.33}, "Ga": {"effective_coordination_number": 4.23, "oxygen_bond_angstrom": 1.887, "share_of_its_oxygens_on_Si": 0.4, "share_of_its_oxygens_on_Hf": 0.53}}, "Si_O_Si_bridges": 42, "oxygens_on_one_Si": 12, "O_O_bonds": 0}, "structure_from_the_learned_potentials": {"cell_angstrom": [10.5, 10.5, 29.0], "elements": "O O O O O O Si Si O Si Si O Si Si O O O Si O O O O O Si O Si O O O O O O Si O O Si Si Si O Si O O O O Si O O O Si O O Si Si Si O Si O O O Si O Si O O O Si O O O Si O O O Hf O Hf O O Hf O O O O O Hf Hf O O O O O O Hf O Hf O O O O Hf O O O O O O Hf Hf Hf Hf O O Hf O O O Hf Hf O O O Hf O O O Hf Hf Hf O Hf O O O Hf Hf O O Hf O O O O O Hf Ba O O O O Ba O Ba O Ga Ga Ga O O Ga O O Ba", "tags": "010010110101110000001111100001100101110110010101000011100010001111111111211221122212122212112112111122211112121122222122212122222121121112112111111111111111111111", "positions_angstrom": [[6.141, 8.973, 7.308], [0.796, 3.95, 12.985], [9.391, 1.949, 9.068], [10.166, 5.298, 6.262], [0.737, 7.792, 9.95], [6.963, 2.756, 8.421], [8.353, 3.22, 9.181], [3.715, 9.644, 13.505], [1.742, 6.793, 5.49], [4.609, 8.689, 10.474], [8.683, 5.002, 6.868], [8.925, 0.431, 11.159], [7.953, 3.656, 12.352], [3.659, 2.122, 14.321], [5.403, 3.307, 6.463], [3.148, 7.397, 7.667], [1.824, 9.548, 7.991], [3.17, 6.574, 6.262], [3.683, 3.306, 8.441], [4.172, 9.455, 9.058], [6.232, 8.71, 10.772], [8.796, 4.844, 13.076], [8.707, 7.657, 10.9], [3.641, 3.168, 10.056], [4.231, 7.102, 10.296], [0.199, 6.823, 6.013], [8.494, 9.266, 6.584], [4.538, 7.1, 5.534], [6.724, 8.22, 5.013], [4.322, 1.838, 10.506], [8.688, 2.281, 12.918], [7.877, 6.436, 6.647], [0.592, 8.653, 8.578], [2.109, 3.366, 10.636], [10.077, 9.801, 9.062], [9.064, 0.415, 9.526], [10.302, 7.637, 11.3], [4.956, 7.907, 15.804], [7.638, 0.006, 8.823], [7.17, 7.42, 11.398], [3.779, 8.28, 16.832], [3.407, 5.007, 6.514], [8.854, 4.558, 8.442], [0.214, 6.192, 11.921], [5.357, 8.448, 5.951], [6.907, 7.144, 12.93], [4.016, 9.436, 6.293], [0.683, 1.596, 11.968], [8.147, 7.855, 5.802], [7.968, 3.675, 6.183], [6.979, 1.038, 6.475], [7.304, 10.127, 7.296], [1.653, 2.894, 12.114], [5.16, 5.798, 9.886], [6.35, 8.549, 16.42], [4.506, 4.257, 7.43], [0.11, 7.644, 7.414], [5.345, 5.358, 8.343], [4.614, 8.54, 14.316], [3.329, 9.028, 7.742], [9.567, 7.525, 5.034], [6.842, 2.643, 6.811], [8.129, 3.533, 10.734], [3.053, 2.739, 12.929], [3.982, 9.35, 11.86], [9.726, 1.088, 12.462], [4.421, 4.55, 10.617], [0.107, 8.73, 12.399], [6.604, 6.12, 10.518], [10.385, 5.262, 13.185], [4.375, 0.67, 13.812], [2.213, 9.604, 13.975], [10.337, 3.528, 23.985], [3.238, 9.325, 18.419], [10.453, 5.19, 20.291], [10.335, 10.219, 22.46], [5.086, 9.101, 22.172], [3.306, 5.163, 20.266], [4.982, 6.417, 19.869], [5.085, 6.379, 21.973], [5.086, 3.849, 22.163], [6.833, 3.53, 23.982], [3.415, 2.42, 20.204], [8.585, 9.104, 22.167], [5.155, 1.279, 19.847], [6.835, 4.968, 22.453], [10.338, 6.335, 23.925], [10.333, 1.086, 23.937], [6.858, 2.413, 20.152], [1.584, 9.099, 22.168], [5.036, 5.239, 18.22], [5.193, 2.699, 18.397], [1.584, 7.627, 23.557], [3.315, 10.36, 20.343], [1.514, 2.129, 16.897], [8.586, 3.854, 22.171], [8.656, 8.157, 18.132], [3.369, 7.68, 19.657], [0.024, 5.902, 14.664], [6.866, 9.263, 18.265], [5.093, 1.128, 21.976], [8.585, 6.381, 21.97], [3.332, 8.775, 23.987], [6.546, 7.732, 19.566], [7.155, 3.978, 16.625], [2.391, 0.676, 18.08], [6.864, 3.926, 18.547], [1.585, 2.38, 23.561], [8.472, 6.828, 19.825], [5.085, 7.628, 23.56], [2.798, 5.477, 15.28], [6.916, 10.366, 20.26], [10.338, 4.966, 22.454], [3.336, 6.332, 23.929], [1.59, 6.376, 21.971], [10.334, 8.776, 23.984], [3.335, 10.213, 22.459], [10.16, 9.439, 17.485], [6.835, 6.336, 23.928], [6.836, 8.777, 23.985], [8.586, 1.134, 21.976], [1.746, 1.25, 19.949], [1.587, 3.847, 22.167], [1.286, 8.67, 18.404], [3.337, 3.526, 23.984], [3.336, 4.965, 22.454], [8.584, 7.631, 23.555], [5.087, 2.382, 23.558], [3.338, 1.084, 23.928], [8.474, 1.21, 19.825], [1.581, 1.127, 21.978], [6.778, 5.268, 20.307], [2.421, 1.714, 15.239], [6.836, 10.219, 22.46], [10.207, 4.289, 18.505], [10.202, 7.742, 20.243], [8.518, 5.478, 18.365], [8.586, 2.381, 23.562], [5.102, 10.29, 18.377], [2.921, 3.747, 17.33], [6.84, 1.086, 23.936], [10.263, 8.695, 15.695], [1.002, 2.788, 18.933], [1.35, 6.861, 19.738], [6.117, 1.031, 11.705], [5.265, 6.296, 15.649], [4.604, 3.248, 15.004], [6.445, 3.568, 12.77], [0.016, 0.812, 16.817], [7.989, 6.408, 15.614], [8.272, 0.188, 18.006], [4.718, 5.447, 13.177], [8.764, 2.848, 18.621], [4.192, 4.704, 16.25], [1.199, 5.37, 16.048], [0.417, 9.324, 14.088], [9.795, 0.292, 13.842], [10.35, 0.366, 20.194], [3.69, 3.803, 18.986], [0.959, 5.913, 17.908], [0.222, 3.761, 16.504], [8.372, 1.985, 15.762]]}, "structure_after_r2SCAN": {"cell_angstrom": [10.5, 10.5, 29.0], "elements": "O O O O O O Si Si O Si Si O Si Si O O O Si O O O O O Si O Si O O O O O O Si O O Si Si Si O Si O O O O Si O O O Si O O Si Si Si O Si O O O Si O Si O O O Si O O O Si O O O Hf O Hf O O Hf O O O O O Hf Hf O O O O O O Hf O Hf O O O O Hf O O O O O O Hf Hf Hf Hf O O Hf O O O Hf Hf O O O Hf O O O Hf Hf Hf O Hf O O O Hf Hf O O Hf O O O O O Hf Ba O O O O Ba O Ba O Ga Ga Ga O O Ga O O Ba", "tags": "010010110101110000001111100001100101110110010101000011100010001111111111211221122212122212112112111122211112121122222122212122222121121112112111111111111111111111", "positions_angstrom": [[6.141, 8.973, 7.308], [0.8, 3.847, 12.868], [9.391, 1.949, 9.068], [10.166, 5.298, 6.262], [0.745, 7.77, 9.925], [6.963, 2.756, 8.421], [8.35, 3.215, 9.174], [3.618, 9.479, 13.421], [1.742, 6.793, 5.49], [4.584, 8.636, 10.442], [8.683, 5.002, 6.868], [8.893, 0.379, 11.136], [7.951, 3.579, 12.334], [3.573, 1.938, 14.228], [5.403, 3.307, 6.463], [3.148, 7.397, 7.667], [1.824, 9.548, 7.991], [3.17, 6.574, 6.262], [3.683, 3.306, 8.441], [4.172, 9.455, 9.058], [6.202, 8.649, 10.759], [8.795, 4.778, 13.021], [8.674, 7.565, 10.759], [3.662, 3.094, 10.034], [4.197, 7.059, 10.252], [0.199, 6.823, 6.013], [8.494, 9.266, 6.584], [4.538, 7.1, 5.534], [6.724, 8.22, 5.013], [4.401, 1.784, 10.448], [8.732, 2.226, 12.872], [7.877, 6.436, 6.647], [0.592, 8.653, 8.578], [2.108, 3.227, 10.555], [10.077, 9.801, 9.062], [9.061, 0.413, 9.514], [10.253, 7.534, 11.216], [4.881, 7.681, 15.613], [7.638, 0.006, 8.823], [7.17, 7.376, 11.372], [3.683, 7.999, 16.637], [3.407, 5.007, 6.514], [8.854, 4.558, 8.442], [0.182, 6.069, 11.775], [5.357, 8.448, 5.951], [7.006, 7.162, 12.924], [4.016, 9.436, 6.293], [0.692, 1.461, 11.91], [8.147, 7.855, 5.802], [7.968, 3.675, 6.183], [6.979, 1.038, 6.475], [7.304, 10.127, 7.296], [1.653, 2.766, 12.03], [5.128, 5.754, 9.89], [6.24, 8.39, 16.199], [4.506, 4.257, 7.43], [0.11, 7.644, 7.414], [5.345, 5.358, 8.343], [4.509, 8.309, 14.133], [3.329, 9.028, 7.742], [9.567, 7.525, 5.034], [6.842, 2.643, 6.811], [8.104, 3.511, 10.719], [3.064, 2.604, 12.818], [3.896, 9.295, 11.778], [9.727, 1.004, 12.423], [4.39, 4.496, 10.598], [-0.022, 8.59, 12.362], [6.543, 6.05, 10.583], [10.394, 5.165, 13.069], [4.294, 0.481, 13.78], [2.124, 9.402, 13.907], [10.131, 3.238, 23.72], [3.072, 9.07, 18.177], [10.233, 4.947, 20.043], [10.129, 9.929, 22.194], [4.88, 8.81, 21.907], [3.118, 4.903, 20.016], [4.794, 6.167, 19.613], [4.879, 6.088, 21.708], [4.88, 3.559, 21.898], [6.628, 3.239, 23.717], [3.188, 2.146, 19.995], [8.379, 8.814, 21.902], [4.938, 1.031, 19.6], [6.63, 4.677, 22.188], [10.132, 6.045, 23.66], [10.127, 0.795, 23.671], [6.649, 2.151, 19.902], [1.379, 8.809, 21.903], [4.859, 5.018, 17.949], [4.961, 2.487, 18.195], [1.379, 7.336, 23.291], [3.115, 10.088, 20.086], [1.338, 1.914, 16.672], [8.38, 3.564, 21.906], [8.477, 7.948, 17.95], [3.205, 7.429, 19.419], [0.088, 5.817, 14.526], [6.683, 9.033, 18.067], [4.887, 0.838, 21.71], [8.38, 6.091, 21.705], [3.127, 8.485, 23.722], [6.349, 7.473, 19.33], [6.947, 3.739, 16.418], [2.232, 0.438, 17.817], [6.678, 3.683, 18.322], [1.38, 2.09, 23.296], [8.293, 6.571, 19.583], [4.879, 7.338, 23.294], [2.799, 5.275, 15.152], [6.72, 10.112, 20.015], [10.132, 4.675, 22.188], [3.13, 6.042, 23.664], [1.384, 6.086, 21.706], [10.128, 8.486, 23.718], [3.13, 9.923, 22.193], [9.976, 9.269, 17.376], [6.629, 6.045, 23.662], [6.63, 8.487, 23.72], [8.381, 0.843, 21.71], [1.536, 0.97, 19.681], [1.382, 3.556, 21.902], [1.122, 8.451, 18.229], [3.131, 3.236, 23.719], [3.131, 4.675, 22.189], [8.379, 7.341, 23.29], [4.881, 2.091, 23.292], [3.132, 0.794, 23.663], [8.271, 0.976, 19.58], [1.376, 0.836, 21.713], [6.583, 5.006, 20.05], [2.23, 1.552, 14.997], [6.63, 9.929, 22.195], [10.026, 4.061, 18.252], [10.012, 7.496, 20.021], [8.341, 5.25, 18.104], [8.38, 2.091, 23.297], [4.916, 10.065, 18.133], [2.722, 3.518, 17.113], [6.634, 0.796, 23.671], [10.091, 8.52, 15.589], [0.801, 2.547, 18.723], [1.175, 6.635, 19.528], [6.115, 0.914, 11.729], [5.26, 6.102, 15.473], [4.536, 3.003, 14.946], [6.455, 3.445, 12.778], [-0.166, 0.617, 16.662], [7.98, 6.313, 15.415], [8.065, -0.026, 17.779], [4.642, 5.284, 13.112], [8.582, 2.625, 18.408], [4.166, 4.476, 16.147], [1.188, 5.142, 15.902], [0.319, 9.175, 14.035], [9.758, 0.187, 13.786], [10.139, 0.071, 19.884], [3.438, 3.526, 18.78], [0.83, 5.68, 17.722], [0.074, 3.566, 16.27], [8.193, 1.763, 15.603]]}, "run_times": ["melt and quench of 2 cells with the learned potential PET-MAD, 64 runs (162 atoms): 2,363 to 5,085 s each on 4 vCPUs (AMD EPYC, Intel Xeon).", "r²SCAN relaxation, 128 runs (162 atoms): 105 to 721 s each on 16 vCPUs (AMD EPYC, Intel Xeon).", "HSE06 single point, 4 runs (162 atoms): 420 to 1,134 s each on 16 vCPUs (AMD EPYC, Intel Xeon)."]}